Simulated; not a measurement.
{"film": "amorphous InGaZnO₄", "defect": "one added H", "method": "Plane-wave PAW DFT in VASP 6.6.1, with the potentials In_d, Ga_d_GW, Zn, O and H, at 450 eV, in a periodic amorphous cell of about 72 metal atoms, made self-consistent at the one k-point (¼, ¼, ¼). Each run begins with a rough one in PBEsol, which in a charged cell gives a BRMIX warning, as it starts from neutral atoms. Every run is a single point at a structure that r²SCAN relaxed in our DFT code, in a cell that a learned potential had quenched. A defect's structure is a minimum from a search about one site. It needn't be the lowest there, nor its charge the stable one. The cell has one defect for about 100 O, and a uniform background cancels any charge. Its O are matched to the perfect film's by the least movement, which also names any vacant site, and a distance from the defect is from the nearest of that site and its H. r²SCAN and LAK are meta-GGAs, and HSE06 is a screened hybrid. A quadrupole coupling, as NMR sees it, is C_Q = eQV_zz/h, where V_zz is the largest principal value in size of the electric field gradient at the nucleus, with the atoms at rest and no spin. η is that tensor's asymmetry, from 0 to 1, and near 1 the sign of C_Q means little. Q is 2.85783 for ²H, −25.58 for ¹⁷O, 772 for ¹¹⁵In, 107 for ⁷¹Ga and 122 for ⁶⁷Zn, in mb (Pyykkö, Mol. Phys. 116, 1328, 2018), the last good to 8%. The cores are frozen, so their polarisation is left out. The atoms described are any H, any hydroxyl's O, the nearest metal to any H on metal and, where electrons are trapped, the nearby metal or pair of metals whose spheres gain most s electrons in r²SCAN. Beside an H, those must also match the metals that hold the electrons in our DFT code. If that leaves no O or no metal, the most changed one is added, which is that within 4 Å whose 1s level the defect moves most, up or down. In, Ga and Zn count as bonded to O within 2.65, 2.35 and 2.5 Å, and to H within 2.45, 2.2 and 2.25, and H to O within 1.3.", "film's_making": "The film is modelled by 8 cubic, periodic and stoichiometric cells of 168 atoms, with no surface and no hydrogen of their own. A learned potential cooled each from a melt, at 10 K/ps from 1,900 to 700 K, at no pressure. r²SCAN relaxed the cells to zero pressure, though a cube keeps a shear stress of about 1 GPa, and aged them: it put a vacancy (neutral, and +2) or a proton at each O, or a hydride beside each metal atom, relaxed, undid that and relaxed again, and kept any form that was over 0.04 eV lower with no O–O or metal–metal bond. A wider search can still find lower ones. A sputtered or ALD film isn't made so, and its structure may differ.", "known_errors": "Against PySCF's r²SCAN with all electrons in 11 small molecules, the gradients at In, Ga and Zn were on average 10 to 12% too small with the usual potentials, and 2 to 4% with semicore ones, which free the next s and p shells. With either they were about 4% too small at O, and 3% too large at H. In four cells of amorphous InGaZnO₄, semicore potentials raised In's by 10%, Ga's by 9% and Zn's by 4%. No value here is corrected for that. In five defects' cells with the usual potentials, a cutoff of 600 eV or four k-points moved an element's in r²SCAN by under 1% on average. No larger cell was tried, and no second code has repeated a film.", "lab_check": "Against seven measured couplings of Zn, Ga and O in crystalline oxides and hydroxides, r²SCAN's median miss was 20%, which misses our bar of 15%, LAK's 20% and HSE06's 18%. r²SCAN's were 20 to 26% too small at three Ga, 43% at the one Zn, and up to 17% too large at three O. With semicore potentials, which we tried afterwards, its median miss was 18%. We found none at In or H, or in a film.", "series": "Quadrupole couplings: added H atoms in amorphous InGaZnO₄", "cell": {"name": "cell 7, site 117", "atoms_with_no_defect": "In24 Ga24 Zn24 O96", "side_Å": 12.85, "film's_density_g/cm³": 5.84}, "charge": "+1", "hydrogen_is": "a hydroxyl", "atoms_within_4_Å_of_the_defect_or_described_below,_by_their_numbers_in_this_cell,_xyz_in_Å": "H 168: 0.00 0.00 0.00; O 156: 0.84 -0.53 0.16; O 134: -1.40 0.72 -0.08; Zn 68: 0.36 -0.97 2.04; Zn 63: -0.44 1.97 -1.17; Zn 64: -2.18 -0.75 -1.15; Zn 60: 0.86 -2.23 -0.97; In 7: 2.75 0.26 -0.44; O 77: 1.61 2.11 -1.17; O 155: -0.18 -2.72 1.23; O 110: 1.70 -0.91 -2.30; O 117: -1.46 -0.42 2.65; O 124: -1.01 -1.69 -2.40; In 2: -2.26 1.33 1.74; Ga 36: 0.17 -0.54 -3.26; O 82: 1.65 0.08 2.96; O 80: -0.29 1.31 -3.12; O 89: -3.13 -1.90 0.16; O 132: -0.70 3.28 1.72; O 149: 3.55 -1.00 1.09; Zn 69: -2.06 -3.02 1.32", "nuclei": [{"nucleus": "²H of atom 168", "is": "a hydroxyl's H", "neighbours_(and_how_many_O_each_metal_has)": "nearest O at 1.007 and 1.57 Å; its O has Zn at 1.99 Å (4 O), Zn at 2.04 Å (6 O), In at 2.15 Å (6 O)", "C_Q_MHz": {"r²SCAN": 0.176, "LAK": 0.173, "HSE06": 0.176}, "η": {"r²SCAN": 0.03, "LAK": 0.03, "HSE06": 0.03}}, {"nucleus": "¹⁷O of atom 156", "is": "a hydroxyl's O", "neighbours_(and_how_many_O_each_metal_has)": "Zn at 1.99 Å (4 O), Zn at 2.04 Å (6 O), In at 2.15 Å (6 O); H at 1.007 Å", "from_the_defect_Å": 1.01, "in_the_perfect_film": "Zn at 1.94 Å (4 O), Zn at 2.08 Å (6 O), In at 2.10 Å (6 O), Zn at 2.13 Å (5 O)", "moved_from_there_Å": 0.36, "in_the_perfect_film_in_r²SCAN": {"C_Q_MHz": 1.25, "η": 0.92}, "C_Q_MHz": {"r²SCAN": -4.29, "LAK": -4.55, "HSE06": -4.35}, "η": {"r²SCAN": 0.27, "LAK": 0.26, "HSE06": 0.29}}, {"nucleus": "⁶⁷Zn of atom 68", "is": "the most changed metal within 4 Å", "neighbours": "O at 1.90, 1.99, 1.99 and 2.00 Å; nearest metal Ga at 3.15 Å", "from_the_defect_Å": 2.29, "in_the_perfect_film": "O at 1.93, 1.94, 2.01 and 2.05 Å; nearest metal Zn at 3.09 Å", "moved_from_there_Å": 0.38, "in_the_perfect_film_in_r²SCAN": {"C_Q_MHz": 28.4, "η": 0.24}, "C_Q_MHz": {"r²SCAN": 27.5, "LAK": 28.0, "HSE06": 28.0}, "η": {"r²SCAN": 0.7, "LAK": 0.69, "HSE06": 0.75}}], "other_atoms_within_4_Å": {"columns": "the atom (and its neighbours), its distance from the defect in Å, C_Q in MHz in the perfect film in r²SCAN, the same here in r²SCAN, LAK and HSE06, and η here in r²SCAN", "rows": ["O 134 (InZn2) 1.57 5.78 4.37 4.13 4.54 0.55", "Zn 63 (4 O, was 5 O) 2.34 -27.5 19.2 19.7 19.7 0.64", "Zn 64 (4 O) 2.58 20.6 13.0 13.3 13.1 0.73", "Zn 60 (6 O) 2.58 21.2 -22.5 -23.0 -23.1 0.43", "In 7 (6 O) 2.80 -226 -143 -141 -148 0.70", "O 77 (In2GaZn) 2.90 -2.38 -2.12 -1.98 -2.19 0.24", "O 155 (GaZn3) 2.99 2.15 1.81 1.67 1.93 0.44", "O 110 (InGaZn2) 3.00 -3.68 -3.69 -3.57 -3.80 0.44", "O 117 (InGaZn) 3.06 3.44 3.79 3.46 4.02 0.63", "O 124 (InGaZn2) 3.10 4.09 3.91 3.78 4.00 0.17", "In 2 (6 O, was 5 O) 3.15 -288 -240 -239 -255 0.74", "Ga 36 (4 O) 3.31 -14.4 -14.2 -14.2 -15.0 0.92", "O 82 (GaZn2) 3.39 4.27 4.32 3.95 4.50 0.45", "O 80 (InGaZn2) 3.40 1.75 1.90 1.88 2.00 0.56", "O 89 (In2Zn2) 3.66 1.84 2.12 2.03 2.17 0.45", "O 132 (In2GaZn) 3.76 -1.95 2.31 2.24 2.39 0.61", "O 149 (InGaZn) 3.84 4.26 4.45 4.09 4.65 0.91", "Zn 69 (4 O) 3.88 17.4 19.8 20.3 20.2 0.79"]}, "run_times": ["r²SCAN ground state, with core levels and field gradients, in VASP, 2 runs (168 to 169 atoms): 541 to 820 s each on 16 vCPUs (AMD EPYC).", "LAK ground state, with core levels and field gradients, in VASP (169 atoms): 1,029 s on 16 vCPUs (AMD EPYC).", "HSE06 ground state, with core levels and field gradients, in VASP (169 atoms): 3,114 s on 16 vCPUs (AMD EPYC)."]}